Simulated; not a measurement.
{"formula": "Rb2WOCl5", "space_group": "I4mm", "property": "band gap", "method": {"name": "HSE06, without phonons or spin–orbit coupling", "program": "dft", "known_error": "In our one test on a magnet of a 4d or 5d metal HSE06's gap was about 2 eV wider than the measured one, and in 44 magnetic insulators of 3d metals it missed by 0.7 eV on average."}, "notes": ["Whether the gap is direct is judged in the zone of the magnetic cell, which is twice as large as the crystal's primitive cell and folds its bands.", "Excitations within a partly filled d shell can absorb light far below this gap.", "Spin–orbit coupling, which is left out, may change this gap.", "An atomic sphere holds only a third to three quarters of a 4d or 5d ion's spin.", "The remaining notes are on the crystal's structure and ground state.", "The magnetic orders were compared without spin–orbit coupling, which is strong on W, and can change which is lowest.", "r²SCAN+U+rVV10 can choose the wrong magnetic order, or give one to a crystal that really has none.", "A U can give moments to a compound with one d electron that really has none, as it does the metal SrVO₃, and VO₂, whose ions really pair."], "caution": "The crystal's structure or ground state is in some doubt; see the notes after the results.", "structure": {"cell": {"a": 6.98, "c": 9.671}, "sites": [["Rb", "4b", 0, 0.5, 0], ["W", "2a", 0, 0, 0.2283], ["O", "2a", 0, 0, 0.0518], ["Cl", "2a", 0, 0, 0.4902], ["Cl", "8c", 0.2426, 0.2426, 0.2513]], "relaxed_in": "r²SCAN+U+rVV10 (U = 3 eV on W)", "starting_structure": "a calculated one from the Alexandria database"}, "values": {"band_gap_eV": 2.72, "gap_type": "indirect", "least_direct_gap_eV": 2.77, "band_gap_with_spin_orbit_eV": null, "sizes_of_the_largest_moments_within_atomic_spheres_μB": {"W": 0.32}}, "ground_state": {"method": "r²SCAN+U+rVV10", "program": "dft", "energy_above_hull_meV_per_atom": 0, "band_gap_eV": 2.99, "band_gap_with_spin_orbit_eV": 2.89, "magnetic_order": "antiferromagnetic"}, "notes_on_the_results": {"notes": ["HSE06 with spin–orbit coupling isn't set up here for magnets. The change that the coupling makes in r²SCAN+U+rVV10 would leave a gap of 2.62 eV, but what it does to this partly filled shell there needn't hold in HSE06.", "The remaining notes are on the crystal's structure and ground state.", "The gap in r²SCAN+U+rVV10 may be too narrow, but a U on Mo or W can also open a gap in a crystal that is really a metal."]}, "run_times": {"this_property": ["HSE06 single point with band energies (18 atoms, 3×3×3 k-mesh, bands at 6 k-points, spin-polarised): 1.7 min on 16 vCPUs (Intel Xeon).", "HSE06 single point with band energies (18 atoms, 3×3×3 k-mesh, bands at 6 k-points, spin-polarised): 82 s on 32 vCPUs (Intel Xeon).", "PBEsol+U single point, 2 runs (18 atoms, 8 k-points, spin-polarised): 12 to 17 s each on 4 vCPUs (Intel Xeon).", "PBEsol+U search for the lowest filling of the orbitals (18 atoms, 8 k-points, spin-polarised, light settings): 32 s on 4 vCPUs (Intel Xeon).", "Together these used 75 vCPU-minutes."]}}